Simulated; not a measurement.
{"property": "capture of carriers at a defect's level", "host": "4H-SiC", "formula": "SiC", "space_group": "P6_3mc", "defect": "N on a site of C next to an interstitial N", "symbol": "N_C–N_i", "level": "(+2/+1)", "lies_on": "the quasi-cubic site of C", "series": ["Capture at the levels of N_C–N_i in 4H-SiC", "Capture at the (+2/+1) level of N_C in 4H-SiC, alone and with a neighbouring defect", "Capture at the (+2/+1) level of N_i in 4H-SiC, alone and with a neighbouring defect"], "method": "Every value is calculated by DFT, and not measured, in our plane-wave PAW DFT code. Each is under its method's name: the screened hybrid HSE06; DD-r²SCAN, which is r²SCAN with a share of 1/ε∞ = 0.151 of unscreened exact exchange; the middle-range hybrid HISS; or plain r²SCAN, whose gap is too narrow. The cell has 160 sites, on r²SCAN's lattice, with a shifted 2×2×2 k-mesh and smooth cutoffs centred on 480 eV (HSE06 and HISS) and 510 eV (DD-r²SCAN and r²SCAN). Each charge's start came from a search of many sites, shapes and spins in r²SCAN and HSE06, on an earlier build. HSE06 relaxed those starts. To find two states that a downhill path joins, one charge's structure is then given the other charge and relaxed. Each method relaxed both states at those spins, and followed each along the line through the minima, with closed shells kept unpolarised. Lower electronic states were searched for at both minima's structures, and not at the other points. The points take a looser SCF tolerance than the default, which moved a test's energy by under 0.2 meV. Where the carrier leaves its orbital on the defect, the difference of the two curves is extended as a straight line. Levels have Kumagai and Oba's correction (Phys. Rev. B 89, 195205), and count from that method's own band edges. The ions beyond the cell are added, as a second vibration that a point charge displaces, to the relaxation energies, Huang–Rhys factors, light, barriers and cross-sections. Cross-sections follow Alkauskas, Yan and Van de Walle (Phys. Rev. B 90, 075202), on each method's anharmonic curves. All take HSE06's electron–phonon coupling with the bands within 26 meV of the edge, uncorrected for the cell's charge, and a point charge's Sommerfeld factor at HSE06's harmonic mean mass. That analysis is by our own code. There is no spin–orbit coupling, dispersion term, vibrational entropy or narrowing of the gap by vibrations.", "lab_check": {"result": "This kind missed most of the marks that were set before it was compared with measurements. Only its levels passed. The figures are HSE06's, mostly for Si, Ge and GaN, and no gate oxide or silicon nitride was checked.", "levels": "Passed in HSE06 and DD-r²SCAN, and missed in the other two. 55 of 57 were found, and missed by 0.13 eV on average (10% of the gap), and by up to 0.67. DD-r²SCAN's missed by 0.13, HISS's by 0.18 and r²SCAN's by 0.28. Differences within a host missed by 0.14 eV, which is 90% of their mean size, though those over 0.2 eV had the right sign in 93% of pairs. The only three in oxides (Ga₂O₃ and ZnO) were all about 0.4 eV too shallow (34 to 71% of their depth). HSE06's gaps of GaN and AlN are 8% too narrow, and the other hybrids' 5 to 16% too wide. Oxides' gaps may be further off.", "relaxation_energies": "Missed. 20 were too large by 0.17 eV on average (53% of the measured mean), as an offset and not a factor, and the other hybrids' were larger still. In GaN about 0.07 eV of that comes from how the measured ones are defined. Changes within a host were good to 28%, and those over 0.1 eV had the right sign in 96% of pairs. Ten phonon energies were 37% too low, largely as they leave out the ions beyond the cell.", "light": "Missed. All 16 energies were too low, by 0.45 eV on average (17%; DD-r²SCAN's missed by 12% and HISS's by 11%) and by up to 1.3 in ZnO, though changes over 0.2 eV within a host all had the right sign. Ten widths in GaN were within 11% on average, but their order was unreliable.", "cross_sections": "Missed badly. 30 of 44 got a value. The 16 that release under three times their relaxation energy were off by a median factor of 10, and by up to 10⁵. The other 14 were off by a median factor of about 6,000, and by up to 10¹⁰ or more, nearly all too low, as were all 7 at attractive centres.", "barriers": "Missed. The cross-sections' own had a value for only 11, which missed by 0.02 eV on average, or as much as their size. Of the 16 classical barriers on the curves, 8 were under 0.1 eV, and the rest were 0.12 to 2.3 eV. So a high barrier or a small cross-section here doesn't show that the real capture is slow."}, "known_error": "A random sample, of 69 levels of 25 defects, was repeated in HSE06 in a cell about twice as large, at one k-point. In gaps over 2 eV the levels moved by 0.3% of the gap on average, the relaxation energies by 1.5% of their mean and the barriers by 5% of theirs. In narrower gaps those were 1.3%, 7% and 27%, the last mostly in a few cases. Cross-sections typically moved under twofold, but at worst by over 10⁵ (in Ge). By the later, fuller set of those repeats, about one in nine distances between the minima, and one in seven Huang–Rhys factors, moved by 10% or more. Searching 26 crossings in all coordinates changed their barriers by about 20% of their mean, and lowered 5 by over 0.1 eV. In a small cell, VASP's HSE06 repeated 172 sums of the two relaxation energies to 0.3% of their mean in the wider gaps, and to 0.5% in the narrower. In one more it ended in another electronic state, and was 55% higher. A barrier that rests on an extended curve is rough. Searching 61 defects again, with three times the random moves, found a lower state at 7 of their 183 stable charges (4%).", "definitions": "Q is the mass-weighted distance along the straight line from the higher charge's minimum (x = 0) to the lower's (x = 1). A charge's relaxation energy is its energy at the other's structure above its own minimum. Its phonon energy is from the cell's curvature along Q about that minimum, and its Huang–Rhys factor counts the phonons in its relaxation. A barrier on the curves is the least classical energy at which the two states meet, with the carrier at its band's edge. Tunnelling or a crossing off the line can make a real activation energy far lower, and a repulsive centre's field adds to it. Marcus's is (released − λ)²/4λ, for the mean relaxation energy λ, where the two are within twofold. A capture is inverted if it releases more than the final charge's relaxation energy. Light's energies are vertical ones, between the level and that band's edge. They're given where they lie in the gap and both charges keep the carrier on the defect, and don't show that it glows. A width is at half height, for a Gaussian. It takes one vibration along the line for all those in the cell, and so is narrower than they would give wherever soft and stiff ones both take part. A cross-section is for direct capture by many phonons alone, into one final structure, and is the coefficient over √(3kT/m), with the density-of-states mass. It leaves out capture through excited or hydrogen-like states, other vibrations, Auger capture and light, so a real one can be far larger. The carrier is taken to be in its band, though many oxides trap holes by themselves. A host's atom between the sites, with an empty site beside it, has sometimes just swung aside by about 1 Å, with its bonds whole. A small v is a vacancy.", "notes_with_values_in_HSE06_unless_they_name_another_method": ["Some of these results are doubtful; see the notes after them."], "band_gap_eV": {"HSE06": 3.14, "DD-r²SCAN": 3.5, "HISS": 3.68, "r²SCAN": 2.61}, "level_above_valence_band_eV": {"HSE06": 0.45, "DD-r²SCAN": 0.48, "HISS": 0.61, "r²SCAN": 0.08}, "distance_between_the_minima_u½Å": {"HSE06": 0.84, "DD-r²SCAN": 0.8, "HISS": 0.82, "r²SCAN": 0.78}, "longest_move_of_an_atom_Å": {"HSE06": 0.09, "DD-r²SCAN": 0.09, "HISS": 0.09, "r²SCAN": 0.09}, "part_of_each_relaxation_energy_from_ions_beyond_the_cell_eV": 0.09, "states": [{"charge": 2, "net_spin_μB": 0, "structure_in_HSE06": "One N lies on a 4-fold site of C, with 4 Si at 1.83 to 1.93 Å. One N lies 0.74 Å from a 4-fold site of C, with 1 C at 1.32 Å and 2 Si at 1.70 to 1.80 Å. Those two atoms are 2.52 Å apart. Of the host's other atoms, these have drawn apart: Si–C from 1.90 to 2.55 Å and C–Si from 1.88 to 2.48 Å.", "relaxation_energy_eV": {"HSE06": 0.48, "DD-r²SCAN": 0.47, "HISS": 0.54, "r²SCAN": 0.4}, "phonon_energy_meV": {"HSE06": 67, "DD-r²SCAN": 70, "HISS": 74, "r²SCAN": 66}, "Huang_Rhys_factor": {"HSE06": 6.5, "DD-r²SCAN": 6.2, "HISS": 6.8, "r²SCAN": 5.5}}, {"charge": 1, "net_spin_μB": 1, "structure_in_HSE06": "One N lies on a 4-fold site of C, with 4 Si at 1.85 to 1.92 Å. One N lies 0.82 Å from a 4-fold site of C, with 1 C at 1.38 Å and 2 Si at 1.67 to 1.72 Å. Those two atoms are 2.49 Å apart. Of the host's other atoms, these have drawn apart: C–Si from 1.88 to 2.50 Å.", "relaxation_energy_eV": {"HSE06": 0.51, "DD-r²SCAN": 0.51, "HISS": 0.57, "r²SCAN": 0.44}, "phonon_energy_meV": {"HSE06": 72, "DD-r²SCAN": 75, "HISS": 79, "r²SCAN": 71}, "Huang_Rhys_factor": {"HSE06": 6.6, "DD-r²SCAN": 6.3, "HISS": 6.8, "r²SCAN": 5.7}}], "electron_capture": {"reaction": "N_C–N_i(+2) + e⁻ → N_C–N_i(+1)", "centre": "attractive", "energy_released_eV": {"HSE06": 2.69, "DD-r²SCAN": 3.02, "HISS": 3.08, "r²SCAN": 2.53}, "barrier_rests_on_an_extended_curve_in": "HSE06, DD-r²SCAN and r²SCAN", "barrier_on_the_curves_eV": {"HSE06": "over 2.5", "DD-r²SCAN": "over 2.5", "HISS": "over 2.5", "r²SCAN": "over 2.5"}, "Marcus's_barrier_eV": {"HSE06": 2.45, "DD-r²SCAN": "over 2.5", "HISS": "over 2.5", "r²SCAN": "over 2.5"}, "emitted_light_eV": {"HSE06": 2.18, "DD-r²SCAN": 2.51, "HISS": 2.5, "r²SCAN": 2.09}, "its_width_at_0_K_eV": {"HSE06": 0.47, "DD-r²SCAN": 0.48, "HISS": 0.51, "r²SCAN": 0.45}, "absorbed_light_that_frees_the_carrier_eV": {"DD-r²SCAN": 3.49, "HISS": 3.61}, "doubts_on_the_cross_section": "In HSE06 the capture releases over three times its relaxation energy, where one vibration gives far too little, and other routes usually take over. An attractive centre often captures much faster through its hydrogen-like states.", "direct_multiphonon_cross_section_at_300_K_cm²": {"HSE06": "under 1e-24", "DD-r²SCAN": "under 1e-24", "HISS": "under 1e-24", "r²SCAN": "under 1e-24"}, "in_HSE06": {"coupling_eV_per_u½Å": 0.035, "coupling_taken_at": "N_C–N_i(+1)", "Sommerfeld_factor_at_300_K": 19.0}}, "hole_capture": {"reaction": "N_C–N_i(+1) + h⁺ → N_C–N_i(+2)", "centre": "repulsive", "energy_released_eV": {"HSE06": 0.45, "DD-r²SCAN": 0.48, "HISS": 0.61, "r²SCAN": 0.08}, "barrier_on_the_curves_eV": {"HSE06": 0.0, "DD-r²SCAN": 0.0, "HISS": 0.0, "r²SCAN": 0.07}, "Marcus's_barrier_eV": {"HSE06": 0.0, "DD-r²SCAN": 0.0, "HISS": 0.0, "r²SCAN": 0.07}, "emitted_light_eV": {"HISS": 0.07}, "absorbed_light_that_frees_the_carrier_eV": {"HSE06": 0.96, "DD-r²SCAN": 0.99, "HISS": 1.18, "r²SCAN": 0.52}, "direct_multiphonon_cross_section_at_300_K_cm²": {"HSE06": 6.8e-18, "DD-r²SCAN": 6.4e-18, "HISS": 6.1e-18, "r²SCAN": 4.9e-19}, "its_range_among_the_hybrids_in_decades": 0.0, "in_HSE06": {"coupling_eV_per_u½Å": 0.032, "coupling_taken_at": "N_C–N_i(+2)", "Sommerfeld_factor_at_300_K": 0.0028, "coefficient_at_300_K_cm³_per_s": 6.2e-11, "cross_section_cm²": {"150 K": 1.2e-18, "450 K": 1.4e-17}, "its_activation_energy_near_300_K_eV": 0.05}}, "agreement_between_methods": {"the_level_lies": {"in the gap's lower half": "HSE06, DD-r²SCAN, HISS and r²SCAN"}, "the_lower_barrier_on_the_curves_is": {"the hole's": "HSE06, DD-r²SCAN, HISS and r²SCAN"}, "the_electron's_capture_is": {"inverted": "HSE06, DD-r²SCAN, HISS and r²SCAN"}, "the_hole's_capture_is": {"not inverted": "HSE06 and r²SCAN", "inverted": "DD-r²SCAN and HISS"}, "range_of_λ_among_the_hybrids_as_percent_of_its_mean": 13}, "atoms_in_HSE06": {"orbital_that_takes_the_carrier": "By Löwdin's projections at x = 0.5 and one k-point, which can make like atoms differ, it has 61% on C1 (mostly p) and 8% on N1 (mostly p), and 4% on the half of the atoms that is furthest from the defect.", "bonds_and_near_distances_that_change_most_Å_from_+2_to_+1": ["Si2–N1 1.805 → 1.719", "C1–N1 1.319 → 1.379", "C1–Si7 1.843 → 1.798", "Si6–C1 1.844 → 1.799", "C2–Si8 1.887 → 1.850", "Si1–N1 1.705 → 1.669"], "columns": "atom | place at x = 0, in Å from the defect's middle | move to x = 1, in Å | moments at x = 0 and 1, in μB | Bader charges likewise", "nearest_atoms": ["N1 | 0.00 -0.66 1.08 | 0.01 0.09 -0.02 | 0.00 0.10 | -1.98 -2.04", "N2 | 0.00 0.66 -1.08 | 0.00 0.02 -0.02 | 0.00 0.01 | -2.38 -2.38", "C1 | 0.00 -1.67 1.92 | 0.00 -0.03 -0.07 | 0.00 0.49 | -0.60 -1.08", "Si1 | -0.01 -1.10 -0.57 | 0.02 0.01 0.05 | 0.00 0.04 | 2.99 2.99", "Si2 | 0.02 0.80 2.15 | -0.01 -0.01 -0.02 | 0.00 0.03 | 2.93 2.96", "Si3 | 0.00 0.61 -2.95 | 0.00 0.01 0.01 | 0.00 0.00 | 2.92 2.92", "Si4 | -1.56 1.50 -0.35 | 0.01 0.00 0.01 | 0.00 0.00 | 2.89 2.88", "Si5 | 1.57 1.50 -0.35 | -0.01 0.00 0.01 | 0.00 0.00 | 2.89 2.88", "Si6 | -1.70 -2.28 2.31 | 0.05 0.01 -0.02 | 0.00 0.05 | 2.88 2.89", "Si7 | 1.70 -2.24 2.35 | -0.05 -0.02 -0.05 | 0.00 0.05 | 2.88 2.89", "C2 | 1.55 -3.92 1.57 | 0.03 -0.04 0.01 | 0.00 0.03 | -2.81 -2.86", "Si8 | 3.10 -4.78 2.20 | 0.00 -0.01 0.00 | 0.00 0.01 | 2.87 2.88"]}, "curves_in_HSE06": {"columns": "x | Q in u½Å | the cell's energy in eV above its own minimum, of N_C–N_i(+2) | of N_C–N_i(+1). Brackets mark a point that the curve leaves out, as one charge's electrons are changing their state there or before it, and a dash one that wasn't obtained.", "points": ["-2.77 | -2.33 | 2.569 | (4.757)", "-1.98 | -1.67 | 1.381 | 3.234", "-1.27 | -1.07 | 0.589 | 1.989", "-0.60 | -0.51 | 0.137 | 1.040", "0.00 | 0.00 | 0.000 | 0.419", "0.25 | 0.21 | 0.024 | 0.239", "0.50 | 0.42 | 0.096 | 0.108", "0.75 | 0.63 | 0.217 | 0.027", "1.00 | 0.84 | 0.386 | 0.000", "1.57 | 1.32 | 0.946 | 0.145", "2.15 | 1.81 | 1.747 | 0.607", "2.74 | 2.31 | 2.751 | 1.404", "3.35 | 2.82 | (3.976) | 2.601"]}, "host_crystal": {"primitive_cell_Å": ["3.0779 0.0000 0.0000", "-1.5390 2.6655 0.0000", "0.0000 0.0000 10.0772"], "supercell_matrix": [[0, 4, 0], [2, -1, -1], [-5, -2, 0]], "nearest_image_Å": 12.3, "means_over_directions_in_r²SCAN": {"optical_permittivity": 6.64, "static_permittivity": 10.0, "mean_longitudinal_optical_phonon_meV": 121}, "masses_of_one_band_and_valley_in_HSE06": {"electron": {"density_of_states": 0.35, "harmonic_mean": 0.34}, "hole": {"density_of_states": 1.6, "harmonic_mean": 0.68}}}, "notes_on_the_results": {"notes_with_values_in_HSE06_unless_they_name_another_method": ["In the search for starts this pair at +2 lay above its separated parts at every Fermi level, so there it isn't bound, and would last only while they can't move."]}, "run_times": ["HSE06 relaxation and search for lower electronic states in our DFT code, 3 runs (161 atoms): 27 to 33 s each on one H100.", "HSE06 in our DFT code: both charges' relaxations, the points of both curves, and the searches for lower electronic states (161 atoms): 232 s on one H100.", "HSE06 relaxation of the perfect supercell, and band edges in the primitive cell, in our DFT code (160 atoms): 14 s on one H200.", "HSE06 electron–phonon couplings with the band edges in our DFT code (161 atoms): 148 s on one H100.", "DD-r²SCAN in our DFT code: both charges' relaxations, the points of both curves, and the searches for lower electronic states (161 atoms): 382 s on one H100.", "DD-r²SCAN relaxation of the perfect supercell, and band edges in the primitive cell, in our DFT code (160 atoms): 15 s on one H200.", "HISS in our DFT code: both charges' relaxations, the points of both curves, and the searches for lower electronic states (161 atoms): 301 s on one H100.", "HISS relaxation of the perfect supercell, and band edges in the primitive cell, in our DFT code (160 atoms): 38 s on one H200.", "r²SCAN in our DFT code: both charges' relaxations, the points of both curves, and the searches for lower electronic states (161 atoms): 2,088 s on 32 vCPUs (AMD EPYC 9755).", "r²SCAN relaxation of the perfect supercell, and band edges in the primitive cell, in our DFT code (160 atoms): 17 s on 32 vCPUs (AMD EPYC)."]}